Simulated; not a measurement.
{"formula": "Ca3Y4Te8", "space_group": "C2/m", "property": "plasma frequency and Fermi velocity", "method": {"name": "r²SCAN+rVV10", "program": "The DFT code and BoltzTraP2 26.3.1", "known_error": "In our tests on 28 metals, its plasma frequencies missed the measured ones by 13% in the median and were mostly too high, most of all in the magnets Fe and FeSn, at 1.7 and 2.6 times the measured."}, "notes": ["BoltzTraP2 interpolated the bands from 904 irreducible k-points. The sums over the Fermi surface are at 300 K, without spin–orbit coupling. The plasma frequency is Drude's, unscreened. All electrons are taken to have one mean free path λ, which isn't calculated. Correlations that make electrons heavier are left out."], "values": {"plasma_frequency_eV": 3.11, "rms_fermi_velocity_1e5_m_per_s": 6.74, "resistivity_times_mean_free_path_1e-16_ohm_m2": 34.4, "lowest_plasma_frequency_eV": 2.91, "highest_plasma_frequency_eV": 3.24, "resistivity_times_mean_free_path_along_best_axis_1e-16_ohm_m2": 32.5, "resistivity_times_mean_free_path_along_worst_axis_1e-16_ohm_m2": 37.9}, "structure": {"cell": {"a": 12.371, "b": 12.39, "c": 8.723, "beta": 134.62}, "sites": [["Ca", "2a", 0, 0, 0], ["Ca", "4e", 0.25, 0.25, 0], ["Y", "2b", 0, 0.5, 0], ["Y", "2d", 0, 0.5, 0.5], ["Y", "4f", 0.25, 0.25, 0.5], ["Te", "4g", 0, 0.2513, 0], ["Te", "4h", 0, 0.2487, 0.5], ["Te", "4i", 0.2489, 0, 0.5037], ["Te", "4i", 0.2533, 0, 0.0016]], "relaxed_in": "r²SCAN+rVV10", "starting_structure": "a calculated one from the Alexandria database"}, "ground_state": {"method": "r²SCAN+rVV10", "program": "dft", "energy_above_hull_meV_per_atom": 22, "magnetic_order": "none"}, "notes_on_the_results": {"notes": ["The plasma frequency is 3.24 eV at 6° from the normal to the ab plane, 3.17 along b and 2.91 at 6° from a, with a root mean square of 3.11. On their own k-mesh, these sums have 0.26 states per eV and atom at the Fermi level.", "The resistivity times λ is 32.5 × 10⁻¹⁶ Ω m² at 4° from the normal to the ab plane, 33.3 along b and 37.9 at 4° from a, with a harmonic mean of 34.4."]}, "run_times": {"this_property": ["r²SCAN+rVV10 single point with band energies, 7 runs (15 atoms, 5×5×5 k-mesh): from 21 s (bands at 56 k-points) to 77 s (bands at 904 k-points) on 16 vCPUs (AMD EPYC), summing to 5.2 min.", "BoltzTraP2, band interpolation and Boltzmann transport, 4 runs (15 atoms, 3 bands): from 3 s (56 irreducible k-points) to 6 s (904 irreducible k-points) on 4 vCPUs (AMD EPYC), summing to 15 s.", "Together these used 84 vCPU-minutes."]}}